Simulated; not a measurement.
{"formula": "Pt5Zn2Ga", "space_group": "Pbam", "property": "plasma frequency and Fermi velocity", "method": {"name": "r²SCAN", "program": "The DFT code and BoltzTraP2 26.3.1", "known_error": "In our tests on 28 metals, its plasma frequencies missed the measured ones by 13% in the median and were mostly too high, most of all in the magnets Fe and FeSn, at 1.7 and 2.6 times the measured."}, "notes": ["BoltzTraP2 interpolated the bands from 2699 irreducible k-points. The sums over the Fermi surface are at 300 K, without spin–orbit coupling. The plasma frequency is Drude's, unscreened. All electrons are taken to have one mean free path λ, which isn't calculated. Correlations that make electrons heavier are left out."], "structure": {"cell": {"a": 5.456, "b": 10.687, "c": 4.004}, "sites": [["Pt", "2a", 0, 0, 0], ["Pt", "4g", 0.0634, 0.2615, 0], ["Pt", "4h", 0.2004, 0.6081, 0.5], ["Zn", "4h", 0.1833, 0.86, 0.5], ["Ga", "2c", 0, 0.5, 0]], "relaxed_in": "r²SCAN", "starting_structure": "a calculated one from the Alexandria database"}, "values": {"plasma_frequency_eV": 3.82, "rms_fermi_velocity_1e5_m_per_s": 4.46, "resistivity_times_mean_free_path_1e-16_ohm_m2": 17.1, "lowest_plasma_frequency_eV": 3.44, "highest_plasma_frequency_eV": 4.26, "resistivity_times_mean_free_path_along_best_axis_1e-16_ohm_m2": 15.0, "resistivity_times_mean_free_path_along_worst_axis_1e-16_ohm_m2": 20.0}, "ground_state": {"method": "r²SCAN", "program": "dft", "energy_above_hull_meV_per_atom": 0, "magnetic_order": "none"}, "notes_on_the_results": {"notes": ["The plasma frequency is 4.26 eV along b, 3.73 along c and 3.44 along a, with a root mean square of 3.82. On their own k-mesh, these sums have 0.41 states per eV and atom at the Fermi level.", "The resistivity times λ is 15.0 × 10⁻¹⁶ Ω m² along b, 16.9 along c and 20.0 along a, with a harmonic mean of 17.1."]}, "run_times": {"this_property": ["r²SCAN single point with band energies, 13 runs (16 atoms, 192 k-points): from 7 s (bands at 64 k-points) to 71 s (bands at 675 k-points) on 16 vCPUs, summing to 7.8 min.", "BoltzTraP2, band interpolation and Boltzmann transport, 5 runs (16 atoms, 7 bands): from 4 s (64 irreducible k-points) to 38 s (2,699 irreducible k-points) on 4 vCPUs (Intel Xeon), summing to 61 s.", "Together these used 2.2 vCPU-hours."]}}